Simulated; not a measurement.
{"formula": "SiP2O7", "space_group": "Pa-3", "property": "the electronic and static permittivities, Born charges and optical vibrations at Γ", "method": {"name": "the dielectric response, starting from the crystal as relaxed in revPBE", "program": "our DFT code", "run_in": "revPBE", "as_run": ["Our DFT code calculated the response to a field and the vibrations at Γ by perturbation theory in revPBE, for the relaxed crystal."], "by_quantity": ["birefringence: revPBE, of the electrons alone, at long wavelengths; in size", "refractive index: revPBE, of the electrons alone, at long wavelengths"], "in_general": "Perturbation theory gives the electronic permittivity and, except in most magnets, the Born charges. Where it can't take the ground state's functional, another stands in. Harmonic vibrations give the ions' part. Against measurements, r²SCAN's electronic permittivity was typically 5% off (HSE06's 2%), at worst 31% high or 66% low, and the top frequency 3%. Across 120 crystals, r²SCAN's static permittivity was typically 4% off below 20, and 21% above. Our DFT code gives the electrons' response and force constants. A repeat uses VASP. Our own scripts take slopes where runs give only forces or Berry phases, impose symmetry and sum rules, find the modes, and apply Gonze and Lee's formulas.", "caveats": ["This is the small average cell, with straight P–O–P links. The real cubic crystal has a cell 27 times as large, in which most are bent."]}, "notes": ["Our DFT code calculated the response to a field and the vibrations at Γ by perturbation theory in revPBE, for the relaxed crystal."], "values": {"electronic_permittivity": 2.7, "static_permittivity": 7.4, "refractive_index": 1.642, "birefringence": 0, "lowest_optical_vibration_at_Γ_in_cm⁻¹": 88, "highest_vibration_at_Γ_without_the_longitudinal_shift_in_cm⁻¹": 1291, "highest_vibration_at_Γ_with_the_longitudinal_shift_in_cm⁻¹": 1291}, "structure": {"cell": {"a": 7.784}, "sites": [["Si", "4a", 0, 0, 0], ["P", "8c", 0.3811, 0.3811, 0.3811], ["O", "4b", 0.5, 0.5, 0.5], ["O", "24d", 0.0609, 0.6955, 0.3989]], "relaxed_in": "revPBE", "starting_structure": "a calculated one from the Materials Project"}, "notes_on_the_results": {"notes": ["Electronic permittivity ε∞, with the ions held: 2.70. Well below the gap and above the vibrations, the mean gives a refractive index of 1.642.", "Born charges in e, as means over directions: Si +4.69, P +3.90, O1 −1.94 (principal values −4.09, −0.87 and −0.87), O2 −1.76 (principal values −3.17, −1.07 and −1.03).", "Static permittivity, with the ions free and the cell held: 7.37. Of the 4.67 that the ions add to the mean, 2.70 comes from the vibration at 404 cm⁻¹ (kinetic energy 53% O and 40% Si), 0.67 from that at 413 cm⁻¹ (68% O, 17% Si and 15% P) and 0.38 from that at 1131 cm⁻¹ (72% O and 27% P). The lowest vibration that adds 0.1 or more is at 126 cm⁻¹ (92% O), and adds 0.15. The polar vibrations' mean frequency, weighted by what each adds and taken over inverse squares, is 378 cm⁻¹. That leaves out those under 126 cm⁻¹, which together add only 0.08.", "Optical vibrations at Γ, without the longitudinal shift, run from 88 to 1291 cm⁻¹, and number 117. The lowest one's kinetic energy is 86% O, and the highest one's 69% O and 31% P. With the field that a long polar wave brings, the polar vibrations reach 1277 cm⁻¹ at most, so the highest frequency is still the 1291 of one that isn't polar."]}, "run_times": {"this_calculation": ["Our DFT code, revPBE DFPT Γ-point phonons, permittivity and Born charges with their ground state (40 atoms, 3×3×3 k-mesh, 3×3×3 k-mesh for the density and further k-points of its own for the field's response): 82 s on 16 vCPUs (AMD EPYC)."]}}